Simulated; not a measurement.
{"formula": "SrAl2Te4", "space_group": "P4/nbm", "property": "refractive index and optical absorption", "method": {"name": "r²SCAN+rVV10 by independent particles, moved to HSE06's gap, without excitons, local fields, phonons or spin–orbit coupling", "program": "dft", "known_error": "In our tests on 54 crystals with direct gaps over 1.2 eV, it missed the refractive index measured below the gap by 3% on average, while Abbe numbers were about a quarter too high, and absorption near the edge was often only half the measured."}, "notes": ["If p, d or f levels of Te form a band edge, spin–orbit coupling mixes them, which can brighten a weak or forbidden transition, though not one that parity forbids.", "The onsets share the error of HSE06's gap. In our tests on 150 semiconductors to which it gave 1 to 4 eV, HSE06 missed the measured gap by 0.3 eV on average, and was up to about 1 eV too narrow in ionic ones.", "The remaining notes are on the crystal's structure and ground state.", "The gap in r²SCAN+rVV10 is typically 20 to 30% too narrow, by our tests.", "With spin–orbit coupling a gap in r²SCAN+rVV10 is usually too narrow, so it needn't be nearer the real one than the gap without."], "caution": "Some of these results are doubtful; see the notes after them.", "values": {"refractive_index_at_long_wavelengths": 2.61, "electronic_permittivity": 6.82, "refractive_index_at_589_nm": 2.84, "refractive_index_at_589_nm_by_polarisation": {"across c": 2.75, "along c": 3.0}, "birefringence_at_long_wavelengths": 0.195, "birefringence_at_589_nm": 0.257, "abbe_number": null, "onset_of_direct_absorption_at_1_per_μm_eV": 3.05, "onset_above_band_gap_eV": 0.89, "onset_of_direct_absorption_at_10_per_μm_eV": 3.4, "direct_absorption_at_589_nm_per_μm": 0, "efficiency_of_an_ideal_solar_cell_0.5_μm_thick_by_direct_absorption_percent": 4.1}, "structure": {"origin_choice": 2, "cell": {"a": 8.291, "c": 6.71}, "sites": [["Sr", "2a", 0.25, 0.25, 0], ["Al", "2c", 0.75, 0.25, 0], ["Al", "2d", 0.75, 0.25, 0.5], ["Te", "8m", 0.077, 0.923, 0.2495]], "relaxed_in": "r²SCAN+rVV10", "starting_structure": "a guess, made by putting other elements into another crystal's structure, and relaxing or resizing it with learned potentials"}, "ground_state": {"method": "r²SCAN+rVV10", "program": "dft", "energy_above_hull_meV_per_atom": 0, "magnetic_order": "none"}, "notes_on_the_results": {"notes": ["Every transition is moved up by 0.29 eV, which makes the least direct gap 2.16 eV, as in HSE06. That is also its band gap.", "The transition across r²SCAN+rVV10's least direct gap, at Γ, is weak: its Kane energy 2|p|²/m is 0.13 eV, as a mean over polarisations (0.00 across c and 0.40 along c). The first transition at that point whose mean Kane energy is 1 eV or more lies 1.46 eV higher.", "Direct absorption that is under 1 per μm, but can still matter in a thick piece, begins at the least direct gap of 2.16 eV.", "The polarisations' onsets lie close together: their spread, from where one reaches 1 per μm to where all do, is 0.04 eV.", "Up to 9 eV, the mean ε₂, smoothed, has a peak of 16 at 5.0 eV.", "The mean index rises by 0.2012 from 656 to 486 nm, for an Abbe number of 9.1, which doesn't count, since the crystal absorbs at or near those wavelengths.", "Sunlight (AM1.5G) offers 11.3 mA/cm² above the band gap of 2.16 eV, of which a film 500 nm thick on a mirror, with no reflection at its front, absorbs 2.5. With only the radiative loss of a perfect absorber with that gap, a film's efficiency would be 4.1%.", "Spin–orbit coupling, which is left out, narrows the least direct gap by 0.23 eV, and may move the onsets by as much. The absorption at 589 nm could then be much stronger."]}, "run_times": {"this_property": ["HSE06 single point with band energies (14 atoms, 36 k-points, bands at 3 k-points): 22 s on 16 vCPUs (AMD EPYC).", "r²SCAN+rVV10 single point with independent-particle optics, 2 runs (14 atoms, 54 k-points): 33 s (1 k-point for the optics, 38 empty bands) and 7.2 min (90 empty bands) on 4 vCPUs (AMD EPYC).", "Together these used 37 vCPU-minutes."]}}